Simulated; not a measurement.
{"formula": "NiTa2O6", "space_group": "P4_2/mnm", "property": "the electronic and static permittivities, Born charges and optical vibrations at Γ", "method": {"name": "the dielectric response, starting from the crystal as relaxed in r²SCAN+D3", "program": "our DFT code", "run_in": "r²SCAN+D3, with HSE06's ε∞", "by_quantity": ["birefringence: HSE06, on the structure from r²SCAN+D3, of the electrons alone, at long wavelengths; in size", "electronic permittivity: HSE06, on the structure from r²SCAN+D3", "refractive index: HSE06, on the structure from r²SCAN+D3, of the electrons alone, at long wavelengths"], "in_general": "Perturbation theory gives the electronic permittivity and, except in most magnets, the Born charges. Where it can't take the ground state's functional, another stands in. Harmonic vibrations give the ions' part. Against measurements, r²SCAN's electronic permittivity was typically 5% off (HSE06's 2%), at worst 31% high or 66% low, and the top frequency 3%. Across 120 crystals, r²SCAN's static permittivity was typically 4% off below 20, and 21% above. Our DFT code gives the electrons' response and force constants. A repeat uses VASP. Our own scripts take slopes where runs give only forces or Berry phases, impose symmetry and sum rules, find the modes, and apply Gonze and Lee's formulas."}, "values": {"electronic_permittivity": "4.83 (in HSE06, on the structure from r²SCAN+D3)", "static_permittivity": 28.8, "refractive_index": "2.198 (in HSE06, on the structure from r²SCAN+D3)", "birefringence": "0.1 (in HSE06, on the structure from r²SCAN+D3)", "lowest_optical_vibration_at_Γ_in_cm⁻¹": "31 (in r²SCAN+D3)", "highest_vibration_at_Γ_without_the_longitudinal_shift_in_cm⁻¹": "887 (in r²SCAN+D3)", "highest_vibration_at_Γ_with_the_longitudinal_shift_in_cm⁻¹": 887}, "structure": {"cell": {"a": 4.715, "c": 9.073}, "sites": [["Ni", "2a", 0, 0, 0], ["Ta", "4e", 0, 0, 0.3313], ["O", "4f", 0.3087, 0.3087, 0], ["O", "8j", 0.2974, 0.2974, 0.3266]], "relaxed_in": "r²SCAN+D3", "starting_structure": "a measured one from the Crystallography Open Database"}, "notes_on_the_results": {"notes": ["Our DFT code calculated the vibrations at Γ and the Born charges in r²SCAN+D3, from the forces and the Berry phases with atoms moved, for the relaxed crystal, in its magnetic order and averaged over that order's domains. Perturbation theory here doesn't take that functional with spin, so the electronic permittivity is HSE06's, on the same structure. The field's k-mesh was a little too coarse. So the response is corrected by half of the change that PBEsol+U shows from that mesh to a converged one, since HSE06's electronic permittivity changed by about that share in our tests. Uncorrected, its mean is 4.79. In our tests HSE06's electronic permittivity was 5% below the measured one in MnO, and 7 to 25% below PBEsol+U's in four oxides.", "Electronic permittivity ε∞, with the ions held: 4.68 in the plane of a and b and 5.13 along c, with a mean of 4.83. Well below the gap and above the vibrations, the mean gives a refractive index of 2.198, and the birefringence is 0.100, with the higher index for a field along c.", "Born charges in e, as means over directions: Ni +2.17 (principal values +1.77, +2.29 and +2.44), Ta +7.38 (principal values +6.14, +7.92 and +8.07), O1 −2.68 (principal values −3.98, −2.85 and −1.20), O2 −2.89 (principal values −5.19, −2.24 and −1.25).", "Static permittivity, with the ions free and the cell held: 26.6 in the plane of a and b and 33.3 along c, with a mean of 28.8. Of the 24.0 that the ions add to the mean, 7.55 comes from the vibration at 285 cm⁻¹ (kinetic energy 70% O and 24% Ni), 4.04 from that at 250 cm⁻¹ (53% O, 35% Ni and 12% Ta) and 4.00 from that at 243 cm⁻¹ (45% Ni, 35% Ta and 20% O). The lowest vibration that adds 0.1 or more is at 140 cm⁻¹ (48% Ni and 44% Ta), and adds 0.11. The polar vibrations' mean frequency, weighted by what each adds and taken over inverse squares, is 258 cm⁻¹.", "Optical vibrations at Γ, without the longitudinal shift, run from 31 to 887 cm⁻¹, and number 51. The lowest one's kinetic energy is 99% Ta, and the highest one's 99% O. With the field that a long polar wave brings, the polar vibrations reach 877 cm⁻¹ at most, so the highest frequency is still the 887 of one that isn't polar.", "For comparison, the crystal was relaxed again and calculated wholly in PBEsol, with a U of 6.2 eV on Ni, without dispersion forces. Its volume there is 0.9% larger. That gives a mean electronic permittivity of 5.66 and a static one of 30.6, with the lowest vibration at 32 cm⁻¹."], "on_the_method": {"caveats": ["Our DFT code calculated the vibrations at Γ and the Born charges in r²SCAN+D3, from the forces and the Berry phases with atoms moved, for the relaxed crystal, in its magnetic order and averaged over that order's domains. Perturbation theory here doesn't take that functional with spin, so the electronic permittivity is HSE06's, on the same structure. The field's k-mesh was a little too coarse. So the response is corrected by half of the change that PBEsol+U shows from that mesh to a converged one, since HSE06's electronic permittivity changed by about that share in our tests. Uncorrected, its mean is 4.79. In our tests HSE06's electronic permittivity was 5% below the measured one in MnO, and 7 to 25% below PBEsol+U's in four oxides."]}}, "run_times": {"this_calculation": ["Our DFT code, r²SCAN+D3 finite-difference Γ-point phonons with their ground state (36 atoms, 32 k-points, spin-polarised): 32 min on 16 vCPUs (AMD EPYC).", "Our DFT code, r²SCAN+D3 single point with Berry-phase polarisation, 31 runs (36 atoms, 72 k-points, spin-polarised): 2.8 to 11 min each on 16 vCPUs, summing to 2.4 h.", "Our DFT code, HSE06 single point (36 atoms, 12 k-points, spin-polarised): 6.3 min on 16 vCPUs (AMD EPYC).", "Our DFT code, HSE06 DFPT permittivity and Born charges with their ground state (36 atoms, 12 k-points, spin-polarised): 35 min on 32 vCPUs (AMD EPYC).", "Our DFT code, PBEsol+U single point (36 atoms, 24 k-points, spin-polarised): 50 s on 4 vCPUs (AMD EPYC).", "Our DFT code, PBEsol+U single point, 2 runs (36 atoms, 90 k-points, spin-polarised): 30 to 72 s each on 16 vCPUs.", "Our DFT code, PBEsol+U single point with band energies, 4 runs (36 atoms, 90 k-points, spin-polarised): from 50 s (bands at 15 k-points) to 4.7 min (bands at 55 k-points) on 16 vCPUs, summing to 11 min.", "Our DFT code, PBEsol+U DFPT permittivity and Born charges with their ground state, 2 runs (36 atoms, spin-polarised): 6.5 min (12 k-points) and 7.8 min (24 k-points, 96-point k-mesh for the field's response in a reduced basis) on 16 vCPUs (Intel Xeon).", "Our DFT code, PBEsol+U relaxation (36 atoms, 24 k-points, spin-polarised, 6 steps): 45 s on 16 vCPUs (AMD EPYC).", "Our DFT code, PBEsol+U DFPT Γ-point phonons, permittivity and Born charges with their ground state (36 atoms, 24 k-points, 96-point k-mesh for the field's response in a reduced basis, spin-polarised): 67 min on 16 vCPUs (AMD EPYC).", "Together these used 92 vCPU-hours."]}}